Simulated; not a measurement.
{"formula": "Sr4PdTi3O12", "space_group": "P-1", "property": "dielectric response", "method": {"name": "r²SCAN perturbation theory, at 0 K", "program": "dft", "known_error": "In our tests against measurements, in r²SCAN, electronic permittivities over 5, in transition metals' compounds, were typically 16% too high (12 crystals), and static ones over 40 were from 6 to 130% too high, the largest worst (8, mostly measured at room temperature)."}, "notes": ["In our tests on crystals that have gaps under 1.5 eV and no Pb or Bi, the electronic permittivity was up to 40% off.", "The indices and the reflectance, at normal incidence, hold well below the gap and above the vibrations, and the polarisability is by Clausius and Mossotti's relation. A single permittivity is a mean over directions, and the single index and the reflectance follow from the mean electronic permittivity. The principal indices are listed lowest first, and the birefringence is their spread.", "Tensors have x along a and y in the plane of a and b, and a Born tensor is that of the atom at its site's listed position, with a row for each direction of the field. An element's sites are numbered in the structure's order.", "The listed frequencies are harmonic, at Γ and transverse, with each degenerate set given once. Stability away from Γ wasn't calculated.", "The remaining notes are on the crystal's structure and ground state.", "In our tests on compounds of Rh, Ir, Pd, Pt or Au with oxygen or a halogen, the gap in r²SCAN was typically 30 to 50% narrower than HSE06's, which may itself be too wide."], "caution": "Some of these results are doubtful; see the notes after them.", "structure": {"cell": {"a": 5.515, "b": 5.515, "c": 7.85, "alpha": 90, "beta": 90.06, "gamma": 90}, "sites": [["Sr", "2i", 0.0004, 0.4999, 0.7481], ["Sr", "2i", 0.4995, 0.9997, 0.2519], ["Pd", "1a", 0, 0, 0], ["Ti", "1b", 0, 0, 0.5], ["Ti", "1e", 0.5, 0.5, 0], ["Ti", "1h", 0.5, 0.5, 0.5], ["O", "2i", -0.0001, 0.9955, 0.2528], ["O", "2i", 0.2205, 0.2853, 0.002], ["O", "2i", 0.2339, 0.7337, 0.5018], ["O", "2i", 0.2663, 0.2339, 0.4982], ["O", "2i", 0.2853, 0.7795, 0.9979], ["O", "2i", 0.5, 0.4963, 0.7497]], "relaxed_in": "r²SCAN", "starting_structure": "a guess, made by putting other elements into another crystal's structure, and relaxing or resizing it with learned potentials"}, "values": {"static_permittivity": 238, "electronic_permittivity": 6.61, "ionic_permittivity": 231, "refractive_index": 2.57, "principal_refractive_indices": [2.549, 2.583, 2.583], "birefringence": 0.035, "reflectance_below_the_gap": 0.194, "electronic_polarisability_Å3_per_formula_unit": 37.1, "static_permittivity_tensor": [[256, 0, 6], [0, 255, 1], [6, 1, 203]], "electronic_permittivity_tensor": [[6.67, 0, 0], [0, 6.67, 0], [0, 0, 6.5]], "born_charges_e": [{"site": "Sr1", "mean": 2.52, "tensor": [[2.45, -0.06, 0], [-0.08, 2.55, 0], [0, 0, 2.56]]}, {"site": "Sr2", "mean": 2.52, "tensor": [[2.55, 0.08, 0], [0.06, 2.45, 0], [0, 0, 2.56]]}, {"site": "Pd", "mean": 4.05, "tensor": [[4.14, 0.21, -0.01], [-0.21, 4.14, 0.01], [-0.02, -0.02, 3.87]]}, {"site": "Ti1", "mean": 7.56, "tensor": [[7.05, -0.21, -0.01], [0.21, 7.05, -0.04], [-0.01, 0.09, 8.58]]}, {"site": "Ti2", "mean": 8.07, "tensor": [[8.62, -1.09, -0.01], [1.09, 8.63, -0.08], [-0.01, 0.05, 6.96]]}, {"site": "Ti3", "mean": 7.05, "tensor": [[7.07, 0.22, 0], [-0.22, 7.07, 0.06], [0, -0.06, 7.02]]}, {"site": "O1", "mean": -2.87, "tensor": [[-1.4, -0.01, 0], [0, -1.41, 0.01], [0.01, -0.03, -5.79]]}, {"site": "O2", "mean": -2.95, "tensor": [[-3.85, -1.87, 0.02], [-2.25, -3.57, 0.01], [0, -0.01, -1.45]]}, {"site": "O3", "mean": -3.22, "tensor": [[-3.81, 1.82, 0.01], [1.82, -3.81, 0], [-0.01, 0.01, -2.04]]}, {"site": "O4", "mean": -3.22, "tensor": [[-3.81, -1.82, 0], [-1.82, -3.81, 0], [0.01, 0, -2.04]]}, {"site": "O5", "mean": -2.95, "tensor": [[-3.56, 2.25, 0], [1.87, -3.85, 0.02], [0.01, 0, -1.45]]}, {"site": "O6", "mean": -3.2, "tensor": [[-2.02, 0.05, 0], [-0.05, -2.02, -0.01], [0.01, 0, -5.57]]}], "infrared_active_frequencies_cm-1": [73, 74, 76, 107, 107, 109, 158, 159, 167, 173, 173, 250, 251, 262, 270, 270, 275, 288, 290, 291, 315, 352, 356, 356, 457, 457, 485, 495, 514, 514, 550, 550, 568], "permittivity_that_each_adds": [75.7, 76.3, 60.8, 0.53, 0.54, 0.01, 0.15, 0.15, 0.23, 1.61, 1.6, 1.56, 1.55, 2.03, 0.37, 0.07, 2.1, 0.24, 1.69, 1.51, 0.02, 0.24, 0.02, 0.03, 0.06, 0.06, 0.02, 0.33, 0.1, 0.1, 0.63, 0.63, 0.47], "other_optical_frequencies_cm-1": [28, 30, 94, 110, 110, 134, 142, 143, 147, 201, 282, 282, 328, 328, 388, 425, 425, 464, 492, 578, 656, 737, 775, 822], "highest_polar_longitudinal_frequency_cm-1": 760}, "ground_state": {"method": "r²SCAN", "program": "dft", "energy_above_hull_meV_per_atom": 0, "magnetic_order": "none"}, "notes_on_the_results": {"notes": ["The least direct gap is only 1.20 eV in r²SCAN, whose gaps are usually too narrow, so the electronic permittivity and the figures that grow with it may be too large. In our tests r²SCAN's ε∞ was 7% above measurement in GaAs, but 29% in Cu₂O, whose band edge has d states.", "Of the 231 that the ions add to the mean permittivity, 76.3 comes from the vibration at 74 cm⁻¹ (kinetic energy 48% Ti and 39% O), 75.7 from that at 73 cm⁻¹ (50% Ti and 38% O) and 60.8 from that at 76 cm⁻¹ (64% Ti and 26% O). The polar vibrations' mean frequency, weighted by what each adds and taken over inverse squares, is 77 cm⁻¹.", "The lowest optical vibration's kinetic energy is 95% O, and the highest one's 100% O.", "The lowest vibration at Γ, at 28 cm⁻¹, is too near zero to tell whether the crystal would distort.", "The structure's symmetry forbids piezoelectricity.", "The remaining notes are on the crystal's structure and ground state.", "The crystal's structure is within 0.1 Å of space group P4/m."]}, "run_times": {"this_property": ["r²SCAN DFPT Γ-point phonons, permittivity and Born charges with their ground state (20 atoms, 96 k-points, further k-points of its own for the field's response): 7.0 min on 16 vCPUs (AMD EPYC).", "r²SCAN DFPT Γ-point phonons with their ground state (20 atoms, 378 k-points): 12 min on 16 vCPUs (Intel Xeon).", "Together these used 5.1 vCPU-hours."]}}